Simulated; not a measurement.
{"formula": "K2CoV2O7", "space_group": "P-42_1m", "property": "effective masses", "method": {"name": "r²SCAN+U without spin–orbit coupling or phonons, as the bare bands' conductivity masses, averaged over each edge's carriers at 300 K", "program": "The DFT code and BoltzTraP2 26.3.1"}, "notes": ["A carrier's mass is the harmonic mean over directions.", "The distance to the next band is the least at one k-point, among the states within 0.1 eV of the edge.", "A density-of-states mass is that of one band with both spins which would hold as many carriers.", "The moments are held in their order, which a real crystal may have lost at 300 K. Another order, even of nearly the same energy, can halve or double a heavy mass.", "Values are capped at 50 mₑ. A heavier mass is only rough, and the interpolation's noise can make it far too light.", "These masses can depend strongly on the U, and with the same U two codes differed by a quarter in one of our tests. Real carriers in such a crystal may hop as small polarons, which are left out.", "Coordinates of k are in the reciprocal axes of the conventional cell.", "The remaining notes are on the crystal's structure and ground state.", "In our tests on oxides, the gap in r²SCAN with a U missed measured ones by 0.5 eV on average, and was about as often too wide as too narrow.", "r²SCAN+U can choose the wrong magnetic order, or give one to a crystal that really has none."], "caution": "Some of these results are doubtful; see the notes after them.", "values": {"electron_mass_mₑ": 18, "electron_masses_by_direction_mₑ": {"in the ab plane": 15, "along c": 35}, "electron_density_of_states_mass_mₑ": 13, "effective_density_of_conduction_states_at_300_K_per_cm3": 1.1e+21, "conduction_bottom_at": "near k = (0.24, 0.24, 0.5)", "distance_to_the_next_conduction_band_of_its_spin_eV": 0.0, "distance_to_the_conduction_bottom_of_the_other_spin_eV": 0.07, "hole_mass_mₑ": 11, "hole_masses_by_direction_mₑ": {"in the ab plane": 7.5, "along c": "over 50"}, "hole_density_of_states_mass_mₑ": 9.6, "effective_density_of_valence_states_at_300_K_per_cm3": 7.5e+20, "valence_top_at": "Γ", "distance_to_the_next_valence_band_of_its_spin_eV": 0.0, "distance_to_the_valence_top_of_the_other_spin_eV": 0.32}, "structure": {"cell": {"a": 8.454, "c": 5.577}, "sites": [["K", "4e", 0.1606, 0.6606, 0.4907], ["Co", "2a", 0, 0, 0], ["V", "4e", 0.3576, 0.8576, 0.0513], ["O", "2c", 0, 0.5, 0.8432], ["O", "4e", 0.3545, 0.8545, 0.756], ["O", "8f", 0.089, 0.1796, 0.8276]], "relaxed_in": "r²SCAN+U (U = 2.3 eV on Co and 1 eV on V)", "starting_structure": "a calculated one from the Materials Project"}, "ground_state": {"method": "r²SCAN+U", "program": "dft", "energy_above_hull_meV_per_atom": 0, "magnetic_order": "ferromagnetic", "kind_of_order_is_decided_in_this_method": false}, "notes_on_the_results": {"notes": ["Holes, whose edge lies at Γ: 7.53 mₑ in the ab plane and 97 along c, with a harmonic mean of 10.9. Their density-of-states mass, that of one band with both spins which would hold as many carriers as all their valleys do, is 9.63 mₑ. At the edge's own wavevector, the next band of its spin lies 0.27 eV lower. Among the states within 0.1 eV of the edge, that vertical distance falls to zero. The other spin's edge lies about 0.32 eV lower.", "A check of the slopes at some points suggests that the interpolation makes the electrons about 13% too heavy.", "The remaining notes are on the crystal's structure and ground state.", "The magnetic order is undecided, since the lowest states are too close to rank with confidence."], "on_the_method": {"known_error": "We have no test on magnets or on bands as narrow as its electrons' and holes', whose masses depend strongly on the functional and the U, and whose real carriers often hop as small polarons."}}, "run_times": {"this_property": ["r²SCAN+U single point with band energies, 7 runs (24 atoms, 128 k-points, spin-polarised): from 31 s (bands at 2 k-points) to 3.0 min (bands at 320 k-points) on 16 vCPUs, summing to 12 min.", "BoltzTraP2, band interpolation and Boltzmann transport (24 atoms, 17 bands, 325 irreducible k-points): 11 s on 4 vCPUs (AMD EPYC).", "Together these used 3.1 vCPU-hours."]}}